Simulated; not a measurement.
{"formula": "WMo", "space_group": "Fd-3m", "property": "phonon-limited electrical resistivity", "method": {"name": "Harmonic phonons and their coupling to the electrons by linear response in r²SCAN, without spin–orbit coupling, and then the Boltzmann equation, whose result our own script scales to the converged plasma energy", "program": "dft", "known_error": "In our tests it gave 0.35 to 1.6 times the measured resistivities of 37 compounds, and typically 0.85 times."}, "notes": ["The resistivity is the ordered model's. Scattering by disorder is left out, and can far outweigh the phonons', so the disordered alloy's may be many times higher.", "The mesh of phonons stands for a supercell 13 Å wide. The electrons' smearing of 0.4 eV, with which the phonons were calculated, can hide a weak charge-density wave.", "The wire is a square one along an edge of the cubic cell, whose walls scatter every electron diffusely. Wires in other directions may differ: in our two tests on cubic metals, they gave up to 7% more in NiAl, and about twice as much in ReO₃.", "Spin–orbit coupling is left out, which may matter with W.", "In our tests on 20 superconductors, λ in r²SCAN was typically 1.5 times the value inferred from experiment."], "caution": "Some of these results are doubtful; see the notes after them.", "values": {"resistivity_300K_microohm_cm": 6.1, "resistivity_rise_300K_percent_per_K": 0.38, "resistivity_77K_microohm_cm": 0.72, "resistivity_of_8nm_wire_along_best_of_three_axes_300K_microohm_cm": 18, "current_weighted_mean_free_path_300K_nm": 15, "drude_lifetime_300K_fs": 14, "electronic_thermal_conductivity_by_wiedemann_franz_300K_W_per_m_K": 120, "plasma_energy_eV": 7.5, "root_mean_square_fermi_speed_1e6_m_per_s": 0.89, "states_of_both_spins_at_fermi_level_per_eV_per_atom": 0.43, "electron_phonon_coupling_lambda": 0.31, "transport_electron_phonon_coupling": 0.31, "phonon_energy_below_which_half_of_the_transport_coupling_lies_meV": 21, "phonon_energy_below_which_half_of_the_resistivity_at_77K_lies_meV": 20}, "structure": {"origin_choice": 2, "cell": {"a": 6.32}, "sites": [["W", "8a", 0.125, 0.125, 0.125], ["Mo", "8b", 0.375, 0.375, 0.375]], "relaxed_in": "r²SCAN", "starting_structure": "an ordered model of a disordered alloy, made by putting other elements into a structure from the Materials Project or the Crystallography Open Database and relaxing it with the learned potential PET-OMat"}, "ground_state": {"method": "r²SCAN", "program": "dft", "energy_above_hull_meV_per_atom": 7, "magnetic_order": "none"}, "notes_on_the_results": {"notes": ["The density of states is averaged over much less than 0.1 eV, and a mean over that range differs from it.", "In μΩ cm, the resistivity is 1207 times the transport coupling, λ_tr, over the square of the plasma energy in eV, times 0.94 for how fully 300 K excites the phonons, and times 0.97 for the rest: the current favours the states that scatter least, and the bands change within kT of the Fermi level. The rise with temperature and the value at 77 K are by Ziman's formula, which at 77 K lay 10 to 80% above the full Boltzmann equation in our tests.", "The mean free path isn't scaled to the converged plasma energy, and its convergence with the mesh for the Fermi surface wasn't checked. With an eighth of the points on the mesh for the Fermi surface, the resistivity comes out 12% lower, and the wire's differs by 5%. That is usually mostly the coarser mesh's own error, and no error bar. The full mesh's density of states is within 3% of the converged one. The phonons' own mesh wasn't refined. The phonons were calculated directly at none of the wavevectors that would double the primitive cell, so an instability there could be missed.", "The remaining notes are on the crystal's structure and ground state.", "The crystal lies 7 meV per atom above another structure of this formula, one from OQMD in space group Pm-3m."]}, "run_times": {"this_property": ["r²SCAN single point (4 atoms, 5×5×5 k-mesh): 5 s on 4 vCPUs (AMD EPYC).", "r²SCAN relaxation, 2 runs (4 atoms, 4 steps): 6 s (9×9×9 k-mesh) and 11 s (15×15×15 k-mesh) on 4 vCPUs (AMD EPYC).", "r²SCAN DFPT electron–phonon coupling with its ground state, Boltzmann resistivity and Eliashberg equations (4 atoms, 9×9×9 k-mesh, 3×3×3 q-mesh, 22×22×22 fine k- and q-mesh): 9.0 min on 16 vCPUs (AMD EPYC).", "Together these used 2.4 vCPU-hours."]}}